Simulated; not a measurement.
{"formula": "Cd4Te3Se", "space_group": "P-43m", "property": "point defect", "of": {"defect": "V on Cd's site"}, "method": {"name": "r²SCAN+rVV10 supercell at one k-point, searched from several starting structures in PBEsol, corrected for its size, and set against HSE06's band edges", "program": "VASP 6.6.1, with our DFT code for the band edges and the permittivity, and pydefect 0.10.1 for the correction", "known_error": "Twenty-nine levels of Ti to Cu, nearly all in tetrahedral semiconductors, were 0.2 eV from measured ones on average, but both in gaps of over 3.5 eV were 0.8 too high; formation energies were 0.5 eV off for Schottky and Frenkel pairs, nearly all in halides, and a like calculation of neutral oxygen vacancies was 0.8 eV off."}, "notes": ["Charges from +3 to −3 were calculated, in a supercell of 48 atoms whose images lie 11.1 Å apart. There, at one mean-value k-point, away from Γ, VASP relaxed 37 defect structures with PBEsol, and then, with r²SCAN+rVV10, the best at each charge that the defect held. A relaxation stops, often at its first step in the second functional, once it is predicted to gain under 4 meV more in the first or 8 meV in the second, and that gain is counted. One that runs out of steps may have up to 50 meV left. The size correction (after Kumagai and Oba) uses a static permittivity of 10.5.", "Where V has a partly filled d or f shell, its levels are less sure, since r²SCAN misplaces such a shell.", "The remaining notes are on the crystal's structure and ground state.", "Without spin–orbit coupling, a narrow gap in r²SCAN+rVV10 of a compound of Sb, Te, Hg or Tl can be too wide as well as too narrow.", "With spin–orbit coupling a gap in r²SCAN+rVV10 is usually too narrow, so it needn't be nearer the real one than the gap without."], "caution": "Some of these results are doubtful; see the notes after them.", "structure": {"cell": {"a": 6.414}, "sites": [["Cd", "4e", 0.2409, 0.2409, 0.2409], ["Te", "3c", 0, 0.5, 0.5], ["Se", "1a", 0, 0, 0]], "relaxed_in": "r²SCAN+rVV10", "starting_structure": "an ordered model of a disordered alloy, made by putting other elements into a structure from the Materials Project or the Crystallography Open Database and relaxing it with the learned potential PET-OMat"}, "values": {"host_band_gap_eV": 1.44, "stable_charges": [1, 0], "transition_levels": [{"charges": "+1/0", "above_valence_band_eV": 0.8, "below_conduction_band_eV": 0.64}], "formation_energy_with_fermi_level_at_valence_band_top_eV": {"+2": 0.98, "+1": 0.58, "0": 1.38, "-1": 3.63}, "formation_energy_with_fermi_level_in_mid_gap_eV": 1.3, "growth_for_these_energies": {"favours_the_defect": "most", "chemical_potentials_from_elements_at_0_K_eV": {"V": -0.68, "Cd": 0.0}, "in_equilibrium_with": ["the phases into which the crystal would decompose, in its place", "solid CdTe from the Materials Project", "solid VSe from the Materials Project"]}, "unpaired_electrons": {"+1": 2, "0": 3}, "capture_of_a_carrier": {"charge_before": 0, "captures": "hole", "zero_phonon_line_eV": 0.8, "relaxation_energy_eV": 0.27, "mean_phonon_energy_meV": 17, "huang_rhys_factor": 15.7, "classical_barrier_to_nonradiative_capture_eV": 0.27, "emission_peak_if_radiative_eV": 0.53, "emission_width_at_300_K_eV": 0.28}}, "ground_state": {"method": "r²SCAN+rVV10", "program": "our DFT code", "energy_above_hull_meV_per_atom": 11, "magnetic_order": "none"}, "notes_on_the_results": {"notes": ["Aligned by the mean electrostatic potential, HSE06's valence-band top lies 0.23 eV below r²SCAN+rVV10's, and its conduction-band bottom 0.21 eV above r²SCAN+rVV10's, whose gap is 1.01 eV with the supercell's settings. These values leave out spin–orbit coupling, which narrows the ground state's gap by 0.23 eV. Unless it is said below, a deep level stays put while those edges move, so its depth changes by that edge's shift.", "At a charge of +1, with two unpaired electrons and 89% of the atoms' spin on one V, it has 1 Se at 2.44 Å and 3 Te at 2.65 Å, where Cd had 1 Se at 2.68 Å and 3 Te at 2.81 Å. At a charge of 0, with three unpaired electrons and 92% of the atoms' spin on one V, it has 1 Se at 2.53 Å and 3 Te at 2.75 Å, where Cd had 1 Se at 2.68 Å and 3 Te at 2.81 Å.", "These energies put the crystal 11 meV per atom above its competing phases of other formulas, which is within the functional's error, so it is taken as level with them, which narrows the chemical potentials' range or fixes them.", "At a charge of 0 the defect can capture a hole from the valence-band top, which frees 0.80 eV. The atoms then move, by 3.5 amu^½ Å in mass-weighted distance, and give 0.27 eV to phonons, so the emission peaks at 0.53 eV. Of that relaxation, 0.07 eV is the correction for the cell's size, mostly for the ions' polarisation beyond it. The motion and its forces are only those within the cell. By the forces that set off that motion, the phonons' mean energy is 17 meV, and so the Huang–Rhys factor is 16. That makes the band 0.16 eV wide at half its height in the cold, and 0.28 eV at 300 K. The two states' parabolas cross 0.27 eV up, which is the classical barrier to capture without light. Any error in HSE06's gap passes into these energies. Stiff modes rule the phonons' mean energy, so the Huang–Rhys factor is a lower bound. This isn't the light of a transition within V's own d or f shells, which wasn't calculated. In our tests in GaN, this method's emission peaks were 0.15 to 0.9 eV too low.", "With the Fermi level at the valence-band top, the formation energy is 1.64 eV at a charge of +3, 6.43 eV at −2 and 10.65 eV at −3. By these runs those charges are never stable, and in a larger cell the defect may not keep them.", "Places off the site weren't searched at a charge of +3, and so small an ion may lie lower at one. Only the nearest neighbours are listed, so longer bonds may be left out.", "Another form of this crystal is 3 meV per atom lower, so this one may be unstable to a distortion that this supercell can't hold."]}, "run_times": {"this_property": ["Our DFT code, r²SCAN single point, 2 runs (8 atoms): 7 s (32 k-points) and 11 s (128 k-points) on 4 vCPUs (AMD EPYC).", "Our DFT code, r²SCAN single point with band energies, 3 runs (8 atoms): from 4 s (32 k-points, bands at 2 k-points) to 10 s (5×5×5 k-mesh, bands at 4 k-points) on 4 vCPUs (AMD EPYC), summing to 21 s.", "Our DFT code, HSE06 single point (8 atoms, 54 k-points): 25 s on 16 vCPUs (AMD EPYC).", "Our DFT code, r²SCAN DFPT Γ-point phonons, permittivity and Born charges with their ground state (8 atoms, 5×5×5 k-mesh, 7×7×7 k-mesh for the density and further k-points of its own for the field's response): 68 s on 16 vCPUs (AMD EPYC).", "pydefect, finite-size charge corrections, 41 runs: 2 to 3 s each on 4 vCPUs, summing to 88 s.", "Its runs, timed or not, include those on the perfect crystal, and any on an element, but not those behind its hull of competing phases."]}}